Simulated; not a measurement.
{"formula": "CH3N5", "space_group": "P2_12_12_1", "property": "spin–orbit splittings at the band edges", "method": {"name": "r²SCAN with spin–orbit coupling", "program": "dft", "known_error": "In our tests on 11 semiconductors with no atom heavier than tellurium, r²SCAN's split-off energies were typically 5% under the measured ones (in Carrier and Wei, arXiv:cond-mat/0403409), while its gaps are usually too narrow, and its spin splittings have had only one test against measurement (Sakano et al., arXiv:1205.3005)."}, "notes": ["The bands, and so the gap, were made self-consistent with spin–orbit coupling, with no atom moved.", "Coordinates of k are in the reciprocal axes of the conventional cell.", "The remaining notes are on the crystal's structure and ground state.", "In a crystal of molecules, the gap in r²SCAN+rVV10 was typically 35 to 45% narrower than by G₀W₀ in our tests."], "values": {"r²SCAN_gap_without_the_coupling_eV": 3.9, "r²SCAN_gap_with_the_coupling_eV": 3.9, "valence_top_at": "near k = (0.2, 0, 0)", "conduction_bottom_at": "near k = (0.5, 0, 0.08)", "valence_spin_splitting_meV": 0, "conduction_spin_splitting_meV": 0}, "structure": {"cell": {"a": 3.487, "b": 5.07, "c": 17.748}, "sites": [["C", "4a", 0.1067, 0.1084, 0.3973], ["H", "4a", 0.155, 0.5021, 0.0052], ["H", "4a", -0.0504, 0.7407, 0.4339], ["H", "4a", 0.19, 0.1241, 0.8044], ["N", "4a", -0.0247, 0.9343, 0.4473], ["N", "4a", 0.1412, 0.7173, 0.7958], ["N", "4a", 0.2224, 0.5328, 0.8424], ["N", "4a", 0.2463, 0.9459, 0.829], ["N", "4a", 0.1216, 0.3703, 0.4066]], "relaxed_in": "r²SCAN+rVV10", "starting_structure": "a measured one from the Crystallography Open Database"}, "ground_state": {"method": "r²SCAN+rVV10", "program": "dft", "energy_above_hull_meV_per_atom": 214, "magnetic_order": "none"}, "notes_on_the_results": {"notes": ["Without the coupling, neither edge is a threefold level that lies clear of the other bands, so no split-off energy is given.", "Spins at the valence edge: the band's two branches lie within 1 meV of each other. The edge is a valley away from the k-points at which time reversal makes them meet, so it has no linear coefficient.", "Spins at the conduction edge: the band's two branches lie within 1 meV of each other. At the zone-boundary point k = (0.5, 0, 0) the level is fourfold, or nearly, so no one linear coefficient describes it.", "The remaining notes are on the crystal's structure and ground state.", "Its volume ends 7% smaller than in the measured structure from which it began. The calculation leaves out thermal and zero-point expansion."]}, "run_times": {"this_property": ["r²SCAN single point (36 atoms, 30 k-points): 31 s on 4 vCPUs (Intel Xeon).", "r²SCAN single point (36 atoms, 144 k-points): 18 s on 16 vCPUs (Intel Xeon).", "r²SCAN single point with band energies, 2 runs (36 atoms, 30 k-points): 6 s (bands at 19 k-points) and 8 s (bands at 56 k-points) on 16 vCPUs (AMD EPYC).", "r²SCAN+SOC single point with band energies (36 atoms, 30 k-points, with a search for the band edges over many further k-points): 56 s on 16 vCPUs (AMD EPYC).", "Together these used 26 vCPU-minutes."]}}